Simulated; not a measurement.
{"formula": "PrRh2Ge2", "space_group": "I4/mmm", "property": "surface energy and work function", "of": {"face": "(1 0 3)", "termination": "Rh, with Ge at 0.34 Å beneath it as cut"}, "method": {"name": "r²SCAN on a slab", "program": "our DFT code", "known_error": "In our r²SCAN tests, work functions were 0.2 eV too low on average and up to 0.7 (37 faces of 16 crystals), and five elements' mean surface energies within 21% of measurement; compounds' are untested."}, "notes": ["The surface stress is rough: in our test on one face of a metal, it went from 0.8 to 1.9 N/m with the mesh and the thickness.", "The slab is bare and stoichiometric. A learned potential (PET-OMat) chose its cut and starting positions, from which r²SCAN relaxed it. A reconstruction may have been missed, and no other thickness was tried.", "The remaining notes are on the crystal's structure and ground state.", "Pr is calculated as trivalent, with its 4f electrons held in the core, so their moment and levels are left out. Its PAW file is pslibrary's, regenerated with an added f projector that was set by agreement with VASP."], "caution": "The crystal's structure or ground state is in some doubt; see the notes after the results.", "values": {"surface_energy_J_per_m2": 1.28, "work_function_eV": 4.09, "tensile_surface_stress_averaged_over_directions_N_per_m": -0.3, "outer_atoms_move_out_from_slab_middle_A": {"Rh": -0.37}}, "structure": {"cell": {"a": 4.165, "c": 10.539}, "sites": [["Pr", "2a", 0, 0, 0], ["Rh", "4d", 0, 0.5, 0.25], ["Ge", "4e", 0, 0, 0.3739]], "relaxed_in": "r²SCAN", "starting_structure": "a measured one from the Crystallography Open Database", "slab": {"atoms": 30, "thickness_A": 16.1, "surface_cell": {"a": 4.16, "b": 8.43, "gamma": 104.3}}}, "ground_state": {"method": "r²SCAN", "program": "our DFT code", "energy_above_hull_meV_per_atom": 0, "magnetic_order_without_4f_moments": "none"}, "notes_on_the_results": {"notes": ["The cut breaks 17.6 Pr–Rh (3.36 Å), 11.8 Pr–Ge (3.23 Å), 5.9 Rh–Ge (2.46 Å), 5.9 Rh–Rh (2.94 Å) and 2.9 Ge–Ge (2.66 Å) bonds per nm², for the two new faces together.", "The remaining notes are on the crystal's structure and ground state.", "Learned potentials relaxed some other structures of this formula and put them higher, and DFT didn't calculate them, so one may still be lower."]}, "run_times": {"this_property": ["The learned potential PET-OMat, first guess at the structure, which DFT may not use (5 atoms): 7 s on 4 vCPUs (AMD EPYC).", "The learned potential PET-OMat, screening and relaxations of candidate slabs, 3 runs (at most 112 atoms): from 27 s (1 face) to 2.2 min (13 faces) on 16 vCPUs (AMD EPYC), summing to 3.2 min.", "Our DFT code, r²SCAN relaxation in a fixed cell, 5 runs (cell with vacuum): from 17 s (15 atoms, 81 k-points, 5 steps) to 93 s (40 atoms, 36 k-points, 6 steps) on 16 vCPUs (AMD EPYC), summing to 4.5 min.", "Our DFT code, r²SCAN single point, 4 runs: from 17 s (5 atoms, 13×13×13 k-mesh) to 67 s (5 atoms, 2,275 k-points) on 4 vCPUs (AMD EPYC), summing to 3.1 min.", "Our DFT code, r²SCAN single point, 6 runs: from 23 s (10 atoms, 1,300 k-points) to 67 s (40 atoms, 65 k-points, cell with vacuum) on 16 vCPUs (AMD EPYC), summing to 4.6 min.", "Together these used 3.5 vCPU-hours.", "These runs were for 5 cuts of its faces together."]}}